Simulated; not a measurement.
{"series": "A molecule breaks one of a surface atom's bonds (the etchant: HF; the proton's relay: a group of the surface; the surface: amorphous Si₂N₂O with 1.7 NH₂, 3.4 OH and 3.4 NH per nm²; the site: 2; the bond: to *O (a back bond); the atom's bonds to the solid: 3)", "what_changes": "the atom's end groups", "about": "These values are gathered from the members' own records, and the series may have further members that aren't given here. A pair of members is compared in the methods that have both. The methods disagree on it if two put it in opposite orders, each by more than any stated margin, and it's otherwise too close to tell if one is within that margin. Signs are counted likewise. A percentage is null where the mean size is within the margin. Agreement between methods doesn't show that they're right.", "quantities": [{"quantity": "the barrier from the lowest earlier minimum on the surface to the saddle, in eV", "methods_and_checks": ["Plane-wave PAW DFT on slabs in VASP 6.6.1, with no zero-point terms. A learned potential proposed the structures, r²SCAN+rVV10 converged them, and any other method is a single point on those. Where 17 saddles from the same search were set against experiments, mostly for small molecules on silicon and metals, r²SCAN+rVV10's energy from the gas was off by 0.38 eV on average (70% of their mean size), and too low in 16. Against seven measured activation energies of eliminations from silanes, halodisilanes and germanes in the gas, r²SCAN+rVV10 with zero-point terms was off by 0.18 eV on average (8%), and missed our mark on the changes between like reactions (0.28 eV off, or about 100% of their mean size). On those molecules ωB97M-V (7%) and CCSD(T) (5%) met our marks. The highest step of one atom's removal didn't predict the measured activation energies of eight whole etches of Si and SiO₂, and missed our mark. Three of those, all by halogens or their atoms, had a stage for which no path to a stable product was found, and the other five were off by 0.8 eV on average (about 80%). These checks, and any counts of repeated searches, are from calculations in our DFT code, another code. The quickest 26 of 28 steps that were searched afresh in both codes had the same sort of outcome, though in one a search found only a part of the path. Their r²SCAN+rVV10 barriers and other energies differed by a mean 0.018 eV (under 2%), and by at most 0.05 eV but for two reaction energies (0.13 and 0.28 eV), whose searches probably found different products. The other 2 weren't compared. RPBE has no dispersion term, so can put a state that dispersion binds, as it does a large adsorbed molecule, far too high. The methods' agreement is therefore also counted without it."], "members": [{"member": "(NH₂)", "note": "Its own record lists a doubt.", "r²SCAN+rVV10": 1.75, "HSE06-D3(BJ)": 1.9, "rev-vdW-DF2": 1.65, "RPBE": 1.84}, {"member": "F", "note": "Its own record lists a doubt. Its saddle is very loose, or another motion's.", "r²SCAN+rVV10": 1.88, "HSE06-D3(BJ)": 2.0, "rev-vdW-DF2": 1.77, "RPBE": 1.98}], "agreement": {"margin": 0.03, "all methods but RPBE": {"on_each_member's_sign": {"agree": 2, "disagree": 0}, "on_each_pair's_order": {"agree": 1, "disagree": 0}}, "all methods": {"on_each_member's_sign": {"agree": 2, "disagree": 0}, "on_each_pair's_order": {"agree": 1, "disagree": 0}}, "HSE06-D3(BJ) against r²SCAN+rVV10": {"on_each_member's_sign": {"agree": 2, "disagree": 0}, "on_each_pair's_order": {"agree": 1, "disagree": 0}, "mean_difference": 0.135, "mean_absolute_difference_as_percent_of_the_mean_size": 7.4, "mean_absolute_difference_in_changes_between_members_as_percent_of_their_mean_size": 23.1}, "rev-vdW-DF2 against r²SCAN+rVV10": {"on_each_member's_sign": {"agree": 2, "disagree": 0}, "on_each_pair's_order": {"agree": 1, "disagree": 0}, "mean_difference": -0.105, "mean_absolute_difference_as_percent_of_the_mean_size": 5.8, "mean_absolute_difference_in_changes_between_members_as_percent_of_their_mean_size": 7.7}, "RPBE against r²SCAN+rVV10": {"on_each_member's_sign": {"agree": 2, "disagree": 0}, "on_each_pair's_order": {"agree": 1, "disagree": 0}, "mean_difference": 0.095, "mean_absolute_difference_as_percent_of_the_mean_size": 5.2, "mean_absolute_difference_in_changes_between_members_as_percent_of_their_mean_size": 7.7}}}, {"quantity": "the largest rise on the whole way from the reactants to the products, any desorption included, in eV", "methods_and_checks": ["Plane-wave PAW DFT on slabs in VASP 6.6.1, with no zero-point terms. A learned potential proposed the structures, r²SCAN+rVV10 converged them, and any other method is a single point on those. Where 17 saddles from the same search were set against experiments, mostly for small molecules on silicon and metals, r²SCAN+rVV10's energy from the gas was off by 0.38 eV on average (70% of their mean size), and too low in 16. Against seven measured activation energies of eliminations from silanes, halodisilanes and germanes in the gas, r²SCAN+rVV10 with zero-point terms was off by 0.18 eV on average (8%), and missed our mark on the changes between like reactions (0.28 eV off, or about 100% of their mean size). On those molecules ωB97M-V (7%) and CCSD(T) (5%) met our marks. The highest step of one atom's removal didn't predict the measured activation energies of eight whole etches of Si and SiO₂, and missed our mark. Three of those, all by halogens or their atoms, had a stage for which no path to a stable product was found, and the other five were off by 0.8 eV on average (about 80%). These checks, and any counts of repeated searches, are from calculations in our DFT code, another code. The quickest 26 of 28 steps that were searched afresh in both codes had the same sort of outcome, though in one a search found only a part of the path. Their r²SCAN+rVV10 barriers and other energies differed by a mean 0.018 eV (under 2%), and by at most 0.05 eV but for two reaction energies (0.13 and 0.28 eV), whose searches probably found different products. The other 2 weren't compared. RPBE has no dispersion term, so can put a state that dispersion binds, as it does a large adsorbed molecule, far too high. The methods' agreement is therefore also counted without it."], "members": [{"member": "(NH₂)", "note": "Its own record lists a doubt.", "r²SCAN+rVV10": 1.75, "HSE06-D3(BJ)": 1.9, "rev-vdW-DF2": 1.65, "RPBE": 1.84}, {"member": "F", "note": "Its own record lists a doubt. Its saddle is very loose, or another motion's.", "r²SCAN+rVV10": 1.88, "HSE06-D3(BJ)": 2.0, "rev-vdW-DF2": 1.77, "RPBE": 1.98}], "agreement": {"margin": 0.03, "all methods but RPBE": {"on_each_member's_sign": {"agree": 2, "disagree": 0}, "on_each_pair's_order": {"agree": 1, "disagree": 0}}, "all methods": {"on_each_member's_sign": {"agree": 2, "disagree": 0}, "on_each_pair's_order": {"agree": 1, "disagree": 0}}, "HSE06-D3(BJ) against r²SCAN+rVV10": {"on_each_member's_sign": {"agree": 2, "disagree": 0}, "on_each_pair's_order": {"agree": 1, "disagree": 0}, "mean_difference": 0.135, "mean_absolute_difference_as_percent_of_the_mean_size": 7.4, "mean_absolute_difference_in_changes_between_members_as_percent_of_their_mean_size": 23.1}, "rev-vdW-DF2 against r²SCAN+rVV10": {"on_each_member's_sign": {"agree": 2, "disagree": 0}, "on_each_pair's_order": {"agree": 1, "disagree": 0}, "mean_difference": -0.105, "mean_absolute_difference_as_percent_of_the_mean_size": 5.8, "mean_absolute_difference_in_changes_between_members_as_percent_of_their_mean_size": 7.7}, "RPBE against r²SCAN+rVV10": {"on_each_member's_sign": {"agree": 2, "disagree": 0}, "on_each_pair's_order": {"agree": 1, "disagree": 0}, "mean_difference": 0.095, "mean_absolute_difference_as_percent_of_the_mean_size": 5.2, "mean_absolute_difference_in_changes_between_members_as_percent_of_their_mean_size": 7.7}}}, {"quantity": "the saddle's energy from the gas, in eV", "methods_and_checks": ["Plane-wave PAW DFT on slabs in VASP 6.6.1, with no zero-point terms. A learned potential proposed the structures, r²SCAN+rVV10 converged them, and any other method is a single point on those. Where 17 saddles from the same search were set against experiments, mostly for small molecules on silicon and metals, r²SCAN+rVV10's energy from the gas was off by 0.38 eV on average (70% of their mean size), and too low in 16. Against seven measured activation energies of eliminations from silanes, halodisilanes and germanes in the gas, r²SCAN+rVV10 with zero-point terms was off by 0.18 eV on average (8%), and missed our mark on the changes between like reactions (0.28 eV off, or about 100% of their mean size). On those molecules ωB97M-V (7%) and CCSD(T) (5%) met our marks. The highest step of one atom's removal didn't predict the measured activation energies of eight whole etches of Si and SiO₂, and missed our mark. Three of those, all by halogens or their atoms, had a stage for which no path to a stable product was found, and the other five were off by 0.8 eV on average (about 80%). These checks, and any counts of repeated searches, are from calculations in our DFT code, another code. The quickest 26 of 28 steps that were searched afresh in both codes had the same sort of outcome, though in one a search found only a part of the path. Their r²SCAN+rVV10 barriers and other energies differed by a mean 0.018 eV (under 2%), and by at most 0.05 eV but for two reaction energies (0.13 and 0.28 eV), whose searches probably found different products. The other 2 weren't compared. RPBE has no dispersion term, so can put a state that dispersion binds, as it does a large adsorbed molecule, far too high. The methods' agreement is therefore also counted without it."], "members": [{"member": "(NH₂)", "note": "Its own record lists a doubt.", "r²SCAN+rVV10": 0.76, "HSE06-D3(BJ)": 0.98, "rev-vdW-DF2": 0.71, "RPBE": 1.24}, {"member": "F", "note": "Its own record lists a doubt. Its saddle is very loose, or another motion's.", "r²SCAN+rVV10": 1.05, "HSE06-D3(BJ)": 1.24, "rev-vdW-DF2": 0.99, "RPBE": 1.49}], "agreement": {"margin": 0.03, "all methods but RPBE": {"on_each_member's_sign": {"agree": 2, "disagree": 0}, "on_each_pair's_order": {"agree": 1, "disagree": 0}}, "all methods": {"on_each_member's_sign": {"agree": 2, "disagree": 0}, "on_each_pair's_order": {"agree": 1, "disagree": 0}}, "HSE06-D3(BJ) against r²SCAN+rVV10": {"on_each_member's_sign": {"agree": 2, "disagree": 0}, "on_each_pair's_order": {"agree": 1, "disagree": 0}, "mean_difference": 0.205, "mean_absolute_difference_as_percent_of_the_mean_size": 22.7, "mean_absolute_difference_in_changes_between_members_as_percent_of_their_mean_size": 10.3}, "rev-vdW-DF2 against r²SCAN+rVV10": {"on_each_member's_sign": {"agree": 2, "disagree": 0}, "on_each_pair's_order": {"agree": 1, "disagree": 0}, "mean_difference": -0.055, "mean_absolute_difference_as_percent_of_the_mean_size": 6.1, "mean_absolute_difference_in_changes_between_members_as_percent_of_their_mean_size": 3.4}, "RPBE against r²SCAN+rVV10": {"on_each_member's_sign": {"agree": 2, "disagree": 0}, "on_each_pair's_order": {"agree": 1, "disagree": 0}, "mean_difference": 0.46, "mean_absolute_difference_as_percent_of_the_mean_size": 50.8, "mean_absolute_difference_in_changes_between_members_as_percent_of_their_mean_size": 13.8}}}, {"quantity": "the adsorption energy, in eV", "methods_and_checks": ["Plane-wave PAW DFT on slabs in VASP 6.6.1, with no zero-point terms. A learned potential proposed the structures, r²SCAN+rVV10 converged them, and any other method is a single point on those. Where 17 saddles from the same search were set against experiments, mostly for small molecules on silicon and metals, r²SCAN+rVV10's energy from the gas was off by 0.38 eV on average (70% of their mean size), and too low in 16. Against seven measured activation energies of eliminations from silanes, halodisilanes and germanes in the gas, r²SCAN+rVV10 with zero-point terms was off by 0.18 eV on average (8%), and missed our mark on the changes between like reactions (0.28 eV off, or about 100% of their mean size). On those molecules ωB97M-V (7%) and CCSD(T) (5%) met our marks. The highest step of one atom's removal didn't predict the measured activation energies of eight whole etches of Si and SiO₂, and missed our mark. Three of those, all by halogens or their atoms, had a stage for which no path to a stable product was found, and the other five were off by 0.8 eV on average (about 80%). These checks, and any counts of repeated searches, are from calculations in our DFT code, another code. The quickest 26 of 28 steps that were searched afresh in both codes had the same sort of outcome, though in one a search found only a part of the path. Their r²SCAN+rVV10 barriers and other energies differed by a mean 0.018 eV (under 2%), and by at most 0.05 eV but for two reaction energies (0.13 and 0.28 eV), whose searches probably found different products. The other 2 weren't compared. RPBE has no dispersion term, so can put a state that dispersion binds, as it does a large adsorbed molecule, far too high. The methods' agreement is therefore also counted without it."], "members": [{"member": "(NH₂)", "note": "Its own record lists a doubt.", "r²SCAN+rVV10": -0.99, "HSE06-D3(BJ)": -0.92, "rev-vdW-DF2": -0.94, "RPBE": -0.61}, {"member": "F", "note": "Its own record lists a doubt.", "r²SCAN+rVV10": -0.83, "HSE06-D3(BJ)": -0.76, "rev-vdW-DF2": -0.79, "RPBE": -0.48}], "agreement": {"margin": 0.03, "all methods but RPBE": {"on_each_member's_sign": {"agree": 2, "disagree": 0}, "on_each_pair's_order": {"agree": 1, "disagree": 0}}, "all methods": {"on_each_member's_sign": {"agree": 2, "disagree": 0}, "on_each_pair's_order": {"agree": 1, "disagree": 0}}, "HSE06-D3(BJ) against r²SCAN+rVV10": {"on_each_member's_sign": {"agree": 2, "disagree": 0}, "on_each_pair's_order": {"agree": 1, "disagree": 0}, "mean_difference": 0.07, "mean_absolute_difference_as_percent_of_the_mean_size": 7.7, "mean_absolute_difference_in_changes_between_members_as_percent_of_their_mean_size": 0.0}, "rev-vdW-DF2 against r²SCAN+rVV10": {"on_each_member's_sign": {"agree": 2, "disagree": 0}, "on_each_pair's_order": {"agree": 1, "disagree": 0}, "mean_difference": 0.045, "mean_absolute_difference_as_percent_of_the_mean_size": 4.9, "mean_absolute_difference_in_changes_between_members_as_percent_of_their_mean_size": 6.3}, "RPBE against r²SCAN+rVV10": {"on_each_member's_sign": {"agree": 2, "disagree": 0}, "on_each_pair's_order": {"agree": 1, "disagree": 0}, "mean_difference": 0.365, "mean_absolute_difference_as_percent_of_the_mean_size": 40.1, "mean_absolute_difference_in_changes_between_members_as_percent_of_their_mean_size": 18.8}}}, {"quantity": "the reaction energy, in eV", "methods_and_checks": ["Plane-wave PAW DFT on slabs in VASP 6.6.1, with no zero-point terms. A learned potential proposed the structures, r²SCAN+rVV10 converged them, and any other method is a single point on those. Where 17 saddles from the same search were set against experiments, mostly for small molecules on silicon and metals, r²SCAN+rVV10's energy from the gas was off by 0.38 eV on average (70% of their mean size), and too low in 16. Against seven measured activation energies of eliminations from silanes, halodisilanes and germanes in the gas, r²SCAN+rVV10 with zero-point terms was off by 0.18 eV on average (8%), and missed our mark on the changes between like reactions (0.28 eV off, or about 100% of their mean size). On those molecules ωB97M-V (7%) and CCSD(T) (5%) met our marks. The highest step of one atom's removal didn't predict the measured activation energies of eight whole etches of Si and SiO₂, and missed our mark. Three of those, all by halogens or their atoms, had a stage for which no path to a stable product was found, and the other five were off by 0.8 eV on average (about 80%). These checks, and any counts of repeated searches, are from calculations in our DFT code, another code. The quickest 26 of 28 steps that were searched afresh in both codes had the same sort of outcome, though in one a search found only a part of the path. Their r²SCAN+rVV10 barriers and other energies differed by a mean 0.018 eV (under 2%), and by at most 0.05 eV but for two reaction energies (0.13 and 0.28 eV), whose searches probably found different products. The other 2 weren't compared. RPBE has no dispersion term, so can put a state that dispersion binds, as it does a large adsorbed molecule, far too high. The methods' agreement is therefore also counted without it."], "members": [{"member": "(NH₂)", "note": "Its own record lists a doubt. It's to the lowest product found, which is at another bond or site than the path. The path's own is -0.34 eV in r²SCAN+rVV10.", "r²SCAN+rVV10": -0.65, "HSE06-D3(BJ)": -0.61, "rev-vdW-DF2": -0.49, "RPBE": -0.09}, {"member": "F", "note": "Its own record lists a doubt. It's to the lowest product found. The path's own is -0.46 eV in r²SCAN+rVV10.", "r²SCAN+rVV10": -0.51, "HSE06-D3(BJ)": -0.35, "rev-vdW-DF2": -0.4, "RPBE": -0.04}], "agreement": {"margin": 0.03, "all methods but RPBE": {"on_each_member's_sign": {"agree": 2, "disagree": 0}, "on_each_pair's_order": {"agree": 1, "disagree": 0}}, "all methods": {"on_each_member's_sign": {"agree": 2, "disagree": 0}, "on_each_pair's_order": {"agree": 1, "disagree": 0}}, "HSE06-D3(BJ) against r²SCAN+rVV10": {"on_each_member's_sign": {"agree": 2, "disagree": 0}, "on_each_pair's_order": {"agree": 1, "disagree": 0}, "mean_difference": 0.1, "mean_absolute_difference_as_percent_of_the_mean_size": 17.2, "mean_absolute_difference_in_changes_between_members_as_percent_of_their_mean_size": 85.7}, "rev-vdW-DF2 against r²SCAN+rVV10": {"on_each_member's_sign": {"agree": 2, "disagree": 0}, "on_each_pair's_order": {"agree": 1, "disagree": 0}, "mean_difference": 0.135, "mean_absolute_difference_as_percent_of_the_mean_size": 23.3, "mean_absolute_difference_in_changes_between_members_as_percent_of_their_mean_size": 35.7}, "RPBE against r²SCAN+rVV10": {"on_each_member's_sign": {"agree": 2, "disagree": 0}, "on_each_pair's_order": {"agree": 1, "disagree": 0}, "mean_difference": 0.515, "mean_absolute_difference_as_percent_of_the_mean_size": 88.8, "mean_absolute_difference_in_changes_between_members_as_percent_of_their_mean_size": 64.3}}}]}